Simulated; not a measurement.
{"formula": "In(NH3)(NH2)F2", "space_group": "P2_1/c", "property": "orbital make-up of the electronic states", "method": {"name": "r²SCAN+rVV10, with Löwdin's projections of the states", "program": "our DFT code", "known_error": "In our tests on 61 crystals, our DFT code and VASP agreed within 0.05 eV on a centre and 1 point on a share nine times in ten, but another choice of orbitals often changes a share by 10 to 60% of itself, and typically moves a centre by 0.1 eV, or by 0.3 for an early metal's d and 0.7 for a metal's p."}, "notes": ["Our DFT code projects the states on free atoms' orbitals, made orthogonal by Löwdin's method, and our own script averages over energy, so counts and shares are approximate.", "A shell's centre is the mean energy of the middle 80% of its filled states, over all its element's atoms, and its marks are the means around their 10% and 90% points. Its count includes its share of the bonds, so a formally empty shell has one too.", "What a shell has below the lowest energy that is counted, as in the 2s bands of N, O and F, is left out, so its count can be short.", "Energies are from the valence-band top, and states are counted down to −12 eV, or −17 for In 5s. A shell may have gaps between its marks, so its centre is a mean and needn't be a level. Weight in a distant band can pull a mark far out, and the centre too.", "The shares of the highest filled and the lowest empty state are means over any states that are degenerate with them. Those within 0.3 eV can differ, since a flatter band nearby can outweigh that state.", "The rest of the states lies in shells that aren't named, such as most elements' outer s, or in no orbital, as between the atoms.", "These states are calculated without spin–orbit coupling, which would split In 5p.", "The remaining notes are on the crystal's structure and ground state.", "The gap in r²SCAN+rVV10 is typically 20 to 30% too narrow, by our tests."], "values": {"filled_shells": {"In 5s": {"electrons_per_atom": 0.6, "centre_eV": -4.82, "lower_mark_eV": -9.3, "upper_mark_eV": -2.7}, "In 5p": {"electrons_per_atom": 0.7, "centre_eV": -2.8, "lower_mark_eV": -4.9, "upper_mark_eV": -0.6}, "N 2p": {"electrons_per_atom": 4.3, "centre_eV": -3.71, "lower_mark_eV": -6.1, "upper_mark_eV": -0.5}, "H 1s": {"electrons_per_atom": 0.4, "centre_eV": -5.62, "lower_mark_eV": -6.2, "upper_mark_eV": -3.5}, "F 2p": {"electrons_per_atom": 5.6, "centre_eV": -2.44, "lower_mark_eV": -4.4, "upper_mark_eV": -1.4}}, "shares_within_0.3_eV_of_the_valence_band_top_percent": {"N 2p": 70, "F 2p": 19, "In 5p": 5, "In 5s": 1, "the rest": 5}, "shares_within_0.3_eV_of_the_conduction_band_bottom_percent": {"In 5s": 37, "H 1s": 23, "N 2p": 3, "F 2p": 3, "In 5p": 3, "the rest": 32}, "shares_of_the_highest_filled_state_percent": {"N 2p": 70, "F 2p": 20, "In 5p": 6, "the rest": 4}, "shares_of_the_lowest_empty_state_percent": {"In 5s": 38, "H 1s": 25, "N 2p": 2, "F 2p": 2, "the rest": 33}}, "structure": {"cell": {"a": 7.685, "b": 5.384, "c": 10.854, "beta": 128.69}, "sites": [["In", "4e", 0.2159, 0.0711, 0.3556], ["N", "4e", 0.0192, 0.1413, 0.858], ["N", "4e", 0.3587, 0.1737, 0.7765], ["H", "4e", 0.0604, 0.7175, 0.6029], ["H", "4e", 0.1219, 0.0071, 0.9385], ["H", "4e", 0.2662, 0.1343, 0.6594], ["H", "4e", 0.3954, 0.006, 0.8325], ["H", "4e", 0.4917, 0.754, 0.1843], ["F", "4e", 0.1848, 0.6546, 0.0005], ["F", "4e", 0.4753, 0.6916, 0.9145]], "relaxed_in": "r²SCAN+rVV10", "starting_structure": "a calculated one from the Materials Project"}, "ground_state": {"method": "r²SCAN+rVV10", "program": "our DFT code", "energy_above_hull_meV_per_atom": 0, "magnetic_order": "none"}, "run_times": {"this_property": ["Our DFT code, r²SCAN+rVV10 single point with density of states (40 atoms, 60 k-points, 616-point k-mesh for the density of states): 53 s on 16 vCPUs (AMD EPYC)."]}}